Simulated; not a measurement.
{"formula": "K3PmAc2S6", "space_group": "C2/m", "property": "refractive index and optical absorption", "method": {"name": "r²SCAN+rVV10 by independent particles, moved to HSE06's gap, without excitons, local fields, phonons or spin–orbit coupling", "program": "our DFT code", "known_error": "We have no test with 4f electrons held in the core, and in our tests on 54 other crystals with direct gaps over 1.2 eV, it missed the refractive index measured below the gap by 3% on average."}, "notes": ["The 4f electrons of Pm are held in the core, so every transition from or to them is missing, and the real crystal can absorb light below these onsets.", "Spin–orbit coupling, which is left out, narrows the band gap by an estimated 0.06 eV, but hardly changes the least direct one.", "The onsets share the error of HSE06's gap. In our tests on six semiconductors with 4f electrons in the core, HSE06's gap was narrower than the measured one, mostly an edge of absorption, by 0.35 eV on average and by up to 0.6.", "Coordinates of k are in the reciprocal axes of the conventional cell.", "The remaining notes are on the crystal's structure and ground state.", "Pm is calculated as trivalent, with its 4f electrons held in the core, so their moment and levels are left out. Its PAW file is pslibrary's, regenerated with an added f projector that was set by agreement with VASP.", "The gap in r²SCAN+rVV10 is usually too narrow, but the 4f levels that are left out, above all Pr's and Tb's, can really lie inside a wide gap, and make the real one narrower still.", "The ground state's values with spin–orbit coupling are our DFT code's without it, plus the changes that VASP finds in r²SCAN, since our DFT code can't add it with our PAW files that hold 4f electrons in the core."], "values": {"refractive_index_at_long_wavelengths": 2.1, "electronic_permittivity": 4.43, "refractive_index_at_589_nm": 2.2, "refractive_index_at_589_nm_by_polarisation": {"at 34° from c": 2.11, "along b": 2.23, "at 49° from a": 2.24}, "birefringence_at_long_wavelengths": 0.103, "birefringence_at_589_nm": 0.126, "abbe_number": 16, "onset_of_direct_absorption_at_1_per_μm_eV": 3.74, "onset_above_band_gap_eV": 0.22, "onset_of_direct_absorption_at_10_per_μm_eV": 3.9, "direct_absorption_at_589_nm_per_μm": 0, "efficiency_of_an_ideal_solar_cell_0.5_μm_thick_by_direct_absorption_percent": 0.5}, "structure": {"cell": {"a": 19.186, "b": 4.317, "c": 8.844, "beta": 105.03}, "sites": [["K", "2a", 0, 0, 0], ["K", "4i", 0.3337, 0, 0.6667], ["Pm", "2c", 0, 0, 0.5], ["Ac", "4i", 0.3355, 0, 0.1714], ["S", "4i", 0.1539, 0, 0.5921], ["S", "4i", 0.1732, 0, 0.0668], ["S", "4i", 0.4955, 0, 0.2816]], "relaxed_in": "r²SCAN+rVV10", "starting_structure": "a calculated one from the Alexandria database"}, "ground_state": {"method": "r²SCAN+rVV10", "program": "our DFT code", "energy_above_hull_meV_per_atom": 10, "magnetic_order_without_4f_moments": "none"}, "notes_on_the_results": {"notes": ["Every transition is moved up by 0.59 eV, which makes the least direct gap 3.61 eV, as in HSE06. The band gap in HSE06 is 3.52 eV, and without phonons nothing is absorbed between the two.", "The transition across r²SCAN+rVV10's least direct gap, at the zone-boundary point k = (1, 0, 0), is weak: its Kane energy 2|p|²/m is 0.13 eV, as a mean over polarisations. That is summed over the 2 transitions within about 0.03 eV of the lowest. The first transition at that point whose mean Kane energy is 1 eV or more lies 0.22 eV higher.", "Some polarisation reaches 1 per μm at 3.72 eV, and at 3.80 eV all of them do, a spread of 0.08 eV. The first polarisation lies nearly perpendicular to the ab plane and the last at 34° from a, 63° apart.", "Up to 11 eV, the mean ε₂, smoothed by 0.1 eV, has peaks of 4.0 at 4.7 eV and 7.4 at 7.3 eV."]}, "run_times": {"this_property": ["Our DFT code, HSE06 single point with band energies (12 atoms, 36 k-points, bands at 5 k-points): 8.7 min on 32 vCPUs (Intel Xeon).", "Our DFT code, r²SCAN+rVV10 single point with independent-particle optics, 2 runs (12 atoms, 60 k-points): 68 s (1 k-point for the optics, 56 empty bands) and 35 min (92 empty bands, k·p interpolation between the k-points) on 4 vCPUs (Intel Xeon).", "Together these used 7.1 vCPU-hours."]}}